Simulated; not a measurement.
{"material": "ScNi on GaN(000-1)", "family": "contacts to nitride semiconductors", "design": {"semiconductor": "GaN", "face": "(000-1)", "contact": "ScNi"}, "name": "ScNi on GaN(000-1)", "semiconductor": "GaN", "semiconductor_face": "(000-1)", "contact": "ScNi", "contact_structure": "relaxed from COD 1523178", "contact_space_group": "Pm-3m", "spin": "none, so any magnetic order is left out", "terminating_element": null, "segregated_element": null, "method": "Periodic cells of alternating semiconductor and contact, each with two interfaces and its own orientation of the contact, which takes the strain. The learned potential PET-MAD chose each cell's endings and arrangement. Our DFT code then relaxed all but the semiconductor's middle in r²SCAN (PAW, 480 eV). A barrier joins r²SCAN's Fermi level to the bulk's HSE06 band edges through the electrostatic potential in that middle, with spin–orbit coupling in the valence edge. It is the named face's, and the interface energy is the mean of that face's and the opposite one's. The interface energy is against the bulk semiconductor and the strained contact, whose strain energy is the learned potential's, at the chemical potentials given, which are in the middle of any range that is left free, and against the pure element for any added atoms. That with no reservoir has each cell at the potentials that favour it least, of those that the two crystals allow. A relaxation has settled once its forces are under 0.12 eV/Å and the next step promises under 0.03 eV, or once they are under 0.35 eV/Å and two steps have gained under 0.03 eV.", "check_against_measurements": {"summary": "This method failed its comparison with measurements on such contacts. Against published electron barriers of 13 contacts on GaN and AlN, it was 1.16 eV off (root mean square), though studies of n-type and p-type layers differ by more than that among themselves. Within one study, the difference between two contacts was 1.00 eV off, which is worse than the 0.42 eV of predicting none. AlGaN₂, BN, most compounds and interface energies are unchecked. That comparison came before the search was made to favour stoichiometric faces, and a rerun of most of its cases was still worse than predicting none. The calculated gaps of GaN and AlN are 3.15 and 5.61 eV, against a measured 3.43 (Liu et al., MRS Proceedings) and 6.02 (Physical Review B 82, 075208, 2010). So these values are this method's, and aren't known to be a real contact's.", "properties": {}}, "notes": ["with one cell, the barrier is that of the arrangement found, and another search could give a different one", "on this polar face the barrier is rough, as the potential's slope in the semiconductor's middle is followed in a straight line to the face", "every interface is clean and at 0 K; the search lets the outer 3 to 4 Å of each crystal mix, which for a reactive metal can take up most or all of the contact, as that may be only 11 Å thick", "the search is short and can miss the lowest arrangement, and the barriers have no image lowering or band bending", "the k-mesh is shifted to leave out the zone's centre, so states at a band's very edge aren't sampled; a negative barrier means that the Fermi level lies in the band, and its size is rough", "VASP supplied the band edges' small steps from the k-mesh to the true extrema, and the spin–orbit shift", "in choosing the cells, any more or less N than a stoichiometric face has was priced at whichever end of the semiconductor's range of chemical potentials favours it least", "the search could add or remove outer atoms, so the element that meets the contact needn't be the one that usually ends this face"], "caution": "Some of these results are doubtful; see the notes after them.", "electron_barrier_eV": 0.24, "hole_barrier_eV": 2.91, "hse06_band_gap_eV": 3.15, "interface_energy_J_per_m2": 0.03, "interface_energy_with_no_reservoir_J_per_m2": 0.79, "values_are": "means over the cells", "cells_without_a_result": 0, "barrier_standard_error_eV": 0.27, "barrier_standard_error_is": "from the 0.27 eV by which such a contact's cells usually scatter", "chemical_potentials_against_the_elements_eV": {"Ga": -0.65, "N": -0.65, "Sc": -0.49, "Ni": -0.49}, "cells": [{"contact_face": "(111)", "contact_strains_percent": [-5.2, -5.2], "area_angstrom2": 61.6, "formula": "Ga56N62Ni25Sc29", "electron_barrier_eV": 0.24, "hole_barrier_eV": 2.91, "interface_energy_J_per_m2": 0.03, "rough_electron_barrier_at_the_opposite_face_eV": 1.17, "depth_of_the_deepest_atom_whose_bonding_differs_from_the_bulks_angstrom": 5.4, "k_mesh": [4, 4, 1], "largest_force_eV_per_angstrom": 0.1, "relaxation_settled": true, "thickest_mixed_layer_angstrom": 1.2, "contact_atoms": 54, "contact_atoms_over_3.6_angstrom_from_the_semiconductors": 26, "structure_from_the_learned_potential": {"lattice_angstrom": [[6.377, 5.523, 0.0], [-7.971, 2.761, 0.0], [-3.02, -2.889, 36.208]], "species": ["Ni", "Ni", "Ni", "Ni", "Sc", "Sc", "Sc", "Sc", "Ni", "Ni", "Ni", "N", "Sc", "N", "N", "N", "N", "Sc", "Sc", "Sc", "Ga", "Ga", "Ga", "Ga", "N", "N", "N", "N", "N", "N", "N", "Ga", "Ga", "Ga", "Ga", "Ga", "Ga", "Ga", "Ga", "Ga", "Ga", "N", "N", "N", "N", "N", "N", "N", "Ga", "Ga", "Ga", "Ga", "Ga", "Ga", "Ga", "N", "N", "N", "N", "N", "N", "N", "Ga", "Ga", "Ga", "Ga", "Ga", "Ga", "Ga", "N", "N", "N", "N", "N", "N", "N", "Ga", "Ga", "Ga", "Ga", "Ga", "Ga", "Ga", "N", "N", "N", "N", "N", "N", "N", "Ga", "Ga", "Ga", "Ga", "Ga", "Ga", "Ga", "N", "N", "N", "N", "N", "N", "N", "Ga", "Ga", "Ga", "Ga", "Ga", "Ga", "Ga", "N", "N", "N", "N", "N", "N", "N", "Ga", "Ga", "Ga", "Ga", "Ga", "Ga", "Ga", "N", "N", "N", "N", "N", "N", "N", "Sc", "Sc", "Ni", "Sc", "Sc", "Sc", "N", "Ni", "Ni", "Ni", "Ni", "Ni", "Sc", "Sc", "Sc", "Sc", "Ni", "Ni", "Ni", "Ni", "Sc", "Sc", "Sc", "Sc", "Ni", "Ni", "Ni", "Ni", "Sc", "Sc", "Sc", "Sc", "Ni", "Ni", "Ni", "Ni", "Sc", "Sc", "Sc", "Sc"], "cartesian_positions_angstrom": [[-4.781, 5.652, -13.712], [2.24, 6.9, -14.064], [-0.695, 3.942, -13.958], [-1.672, 8.34, -13.592], [1.559, 4.669, -12.944], [-2.017, 2.079, -12.433], [-2.397, 5.48, -12.358], [-5.147, 3.423, -12.35], [0.589, 2.325, -12.338], [4.082, 4.826, -12.285], [0.112, 6.668, -12.345], [-3.171, 3.65, -11.557], [-1.598, 8.286, -10.852], [4.269, 6.122, -10.829], [1.553, 1.522, -10.812], [-1.04, 6.159, -10.818], [1.59, 4.602, -10.699], [-0.33, 4.136, -10.566], [2.167, 6.488, -10.544], [2.935, 3.154, -10.585], [-3.187, 3.678, -9.55], [-1.71, 0.935, -8.754], [-6.312, 3.775, -8.755], [-1.551, 6.333, -8.759], [-1.426, 2.879, -9.173], [-4.768, 2.562, -9.182], [-3.376, 5.605, -9.2], [-1.598, 8.282, -8.626], [1.645, 2.656, -7.617], [3.248, 5.622, -7.621], [-0.119, 5.529, -7.618], [-0.328, 3.472, -7.657], [1.575, 6.839, -7.656], [3.537, 3.497, -7.668], [-4.75, 2.694, -5.615], [-3.264, 5.529, -5.622], [-1.552, 2.822, -5.618], [-0.027, 5.53, -5.555], [-0.001, -0.0, -5.259], [1.603, 2.735, -5.556], [3.206, 5.539, -5.557], [-6.357, 3.658, -4.91], [3.14, 3.709, -4.849], [-3.19, 3.681, -4.911], [-1.625, 6.435, -4.91], [-1.586, 0.949, -4.912], [0.05, 3.708, -4.848], [1.593, 6.385, -4.847], [-6.377, 3.682, -2.917], [3.188, 3.682, -2.917], [-3.188, 3.682, -2.917], [-1.594, 6.443, -2.917], [-1.594, 0.92, -2.917], [0.0, 3.682, -2.917], [1.594, 6.443, -2.917], [-4.783, 2.761, -2.277], [-3.188, 5.522, -2.277], [-1.594, 2.761, -2.277], [0.0, 5.522, -2.277], [0.0, 0.0, -2.277], [1.594, 2.761, -2.277], [3.188, 5.522, -2.277], [-4.783, 2.761, -0.32], [-3.188, 5.522, -0.32], [-1.594, 2.761, -0.32], [0.0, 5.522, -0.32], [0.0, 0.0, -0.32], [1.594, 2.761, -0.32], [3.188, 5.522, -0.32], [-6.377, 3.682, 0.32], [3.188, 3.682, 0.32], [-3.188, 3.682, 0.32], [-1.594, 6.443, 0.32], [-1.594, 0.92, 0.32], [0.0, 3.682, 0.32], [1.594, 6.443, 0.32], [-6.377, 3.682, 2.277], [3.188, 3.682, 2.277], [-3.188, 3.682, 2.277], [-1.594, 6.443, 2.277], [-1.594, 0.92, 2.277], [0.0, 3.682, 2.277], [1.594, 6.443, 2.277], [-4.783, 2.761, 2.917], [-3.188, 5.522, 2.917], [-1.594, 2.761, 2.917], [0.0, 5.522, 2.917], [0.0, 0.0, 2.917], [1.594, 2.761, 2.917], [3.188, 5.522, 2.917], [-4.778, 2.762, 4.86], [-3.185, 5.525, 4.865], [-1.591, 2.765, 4.858], [-0.001, 5.522, 4.858], [-0.0, 0.004, 4.862], [1.595, 2.77, 4.861], [3.185, 5.524, 4.86], [-6.373, 3.689, 5.499], [3.19, 3.685, 5.517], [-3.183, 3.68, 5.512], [-1.587, 6.446, 5.514], [-1.602, 0.924, 5.51], [-0.002, 3.686, 5.526], [1.588, 6.441, 5.515], [-6.364, 3.699, 7.425], [1.574, 6.44, 7.449], [-1.622, 0.935, 7.442], [-1.575, 6.445, 7.45], [-3.165, 3.675, 7.449], [3.194, 3.685, 7.456], [-0.009, 3.684, 7.469], [-0.005, 0.027, 8.049], [-4.78, 2.764, 8.081], [-3.167, 5.525, 8.076], [3.161, 5.527, 8.118], [1.594, 2.768, 8.105], [0.0, 5.519, 8.166], [-1.585, 2.748, 8.148], [-0.013, 0.113, 9.936], [-4.724, 2.8, 9.997], [-3.126, 5.484, 9.996], [3.08, 5.514, 10.042], [1.566, 2.768, 10.026], [-0.008, 5.473, 10.12], [-1.581, 2.703, 10.117], [-6.349, 3.697, 10.734], [3.246, 3.629, 10.697], [-3.148, 3.675, 10.671], [-1.567, 6.565, 10.738], [-1.675, 0.847, 10.786], [1.555, 6.506, 10.874], [0.006, 3.645, 10.84], [-0.016, 7.579, 12.1], [4.857, 4.658, 12.105], [-3.263, 3.898, 12.574], [2.722, 2.644, 12.632], [-3.523, 1.185, 12.98], [-0.555, 3.625, 13.01], [3.158, 4.623, 13.345], [-7.828, 2.6, 14.106], [-5.147, 2.924, 14.214], [-2.056, 5.648, 13.733], [1.615, 4.429, 14.411], [-1.357, 1.602, 14.691], [4.276, 4.519, 15.162], [-0.006, 6.332, 15.157], [-2.999, 3.732, 15.191], [1.175, 1.949, 15.35], [2.622, 6.687, 15.717], [-1.471, 8.145, 16.669], [-0.475, 3.873, 15.833], [-4.6, 5.31, 16.723], [-2.049, 5.586, 17.424], [1.656, 4.596, 17.121], [-5.187, 2.806, 17.291], [-1.588, 1.833, 17.271], [0.127, 6.334, 18.603], [4.203, 4.82, 17.919], [-3.042, 3.507, 18.75], [1.044, 2.025, 18.01], [-4.762, 5.555, 19.269], [-0.376, 3.86, 19.44], [-1.582, 8.251, 19.268], [2.648, 6.45, 19.47], [-2.149, 5.711, 20.012], [1.687, 4.468, 21.038], [-5.401, 3.001, 19.884], [-1.509, 1.768, 20.5], [1.143, 2.006, 21.385], [-3.282, 3.641, 21.362], [4.326, 4.673, 21.413], [0.051, 6.467, 21.267]]}, "structure_relaxed_in_r2scan": {"lattice_angstrom": [[6.377, 5.523, 0.0], [-7.971, 2.761, 0.0], [-2.975, -2.952, 36.24]], "species": ["Ni", "Ni", "Ni", "Ni", "Sc", "Sc", "Sc", "Sc", "Ni", "Ni", "Ni", "N", "Sc", "N", "N", "N", "N", "Sc", "Sc", "Sc", "Ga", "Ga", "Ga", "Ga", "N", "N", "N", "N", "N", "N", "N", "Ga", "Ga", "Ga", "Ga", "Ga", "Ga", "Ga", "Ga", "Ga", "Ga", "N", "N", "N", "N", "N", "N", "N", "Ga", "Ga", "Ga", "Ga", "Ga", "Ga", "Ga", "N", "N", "N", "N", "N", "N", "N", "Ga", "Ga", "Ga", "Ga", "Ga", "Ga", "Ga", "N", "N", "N", "N", "N", "N", "N", "Ga", "Ga", "Ga", "Ga", "Ga", "Ga", "Ga", "N", "N", "N", "N", "N", "N", "N", "Ga", "Ga", "Ga", "Ga", "Ga", "Ga", "Ga", "N", "N", "N", "N", "N", "N", "N", "Ga", "Ga", "Ga", "Ga", "Ga", "Ga", "Ga", "N", "N", "N", "N", "N", "N", "N", "Ga", "Ga", "Ga", "Ga", "Ga", "Ga", "Ga", "N", "N", "N", "N", "N", "N", "N", "Sc", "Sc", "Ni", "Sc", "Sc", "Sc", "N", "Ni", "Ni", "Ni", "Ni", "Ni", "Sc", "Sc", "Sc", "Sc", "Ni", "Ni", "Ni", "Ni", "Sc", "Sc", "Sc", "Sc", "Ni", "Ni", "Ni", "Ni", "Sc", "Sc", "Sc", "Sc", "Ni", "Ni", "Ni", "Ni", "Sc", "Sc", "Sc", "Sc"], "cartesian_positions_angstrom": [[-4.794, 5.672, -13.741], [2.259, 6.905, -14.011], [-0.695, 3.963, -13.935], [-1.687, 8.355, -13.438], [1.559, 4.677, -12.939], [-2.002, 2.082, -12.416], [-2.412, 5.488, -12.327], [-5.126, 3.396, -12.298], [0.622, 2.328, -12.239], [4.068, 4.842, -12.245], [0.102, 6.643, -12.27], [-3.15, 3.653, -11.525], [-1.6, 8.28, -10.798], [4.278, 6.116, -10.803], [1.58, 1.502, -10.786], [-1.074, 6.159, -10.791], [1.578, 4.591, -10.736], [-0.366, 4.168, -10.527], [2.21, 6.469, -10.494], [2.922, 3.134, -10.531], [-3.183, 3.673, -9.516], [-1.707, 0.948, -8.725], [-6.293, 3.763, -8.722], [-1.564, 6.322, -8.727], [-1.41, 2.878, -9.176], [-4.765, 2.543, -9.19], [-3.386, 5.608, -9.192], [-1.594, 8.279, -8.594], [1.649, 2.666, -7.612], [3.238, 5.614, -7.622], [-0.108, 5.523, -7.612], [-0.315, 3.461, -7.66], [1.559, 6.832, -7.659], [3.54, 3.509, -7.666], [-4.752, 2.693, -5.62], [-3.263, 5.531, -5.622], [-1.549, 2.822, -5.622], [-0.026, 5.527, -5.549], [-0.0, -0.001, -5.286], [1.603, 2.736, -5.549], [3.205, 5.541, -5.552], [-6.358, 3.661, -4.901], [3.142, 3.712, -4.836], [-3.188, 3.682, -4.901], [-1.622, 6.437, -4.901], [-1.587, 0.946, -4.903], [0.05, 3.707, -4.834], [1.592, 6.387, -4.836], [-6.377, 3.682, -2.917], [3.188, 3.682, -2.917], [-3.188, 3.682, -2.917], [-1.594, 6.443, -2.917], [-1.594, 0.92, -2.917], [0.0, 3.682, -2.917], [1.594, 6.443, -2.917], [-4.783, 2.761, -2.277], [-3.188, 5.522, -2.277], [-1.594, 2.761, -2.277], [0.0, 5.522, -2.277], [0.0, 0.0, -2.277], [1.594, 2.761, -2.277], [3.188, 5.522, -2.277], [-4.783, 2.761, -0.32], [-3.188, 5.522, -0.32], [-1.594, 2.761, -0.32], [0.0, 5.522, -0.32], [0.0, 0.0, -0.32], [1.594, 2.761, -0.32], [3.188, 5.522, -0.32], [-6.377, 3.682, 0.32], [3.188, 3.682, 0.32], [-3.188, 3.682, 0.32], [-1.594, 6.443, 0.32], [-1.594, 0.92, 0.32], [0.0, 3.682, 0.32], [1.594, 6.443, 0.32], [-6.377, 3.682, 2.277], [3.188, 3.682, 2.277], [-3.188, 3.682, 2.277], [-1.594, 6.443, 2.277], [-1.594, 0.92, 2.277], [0.0, 3.682, 2.277], [1.594, 6.443, 2.277], [-4.783, 2.761, 2.917], [-3.188, 5.522, 2.917], [-1.594, 2.761, 2.917], [0.0, 5.522, 2.917], [0.0, 0.0, 2.917], [1.594, 2.761, 2.917], [3.188, 5.522, 2.917], [-4.778, 2.757, 4.863], [-3.185, 5.518, 4.868], [-1.591, 2.758, 4.861], [-0.001, 5.515, 4.86], [-0.001, -0.002, 4.865], [1.595, 2.764, 4.863], [3.184, 5.516, 4.862], [-6.372, 3.684, 5.493], [3.191, 3.678, 5.514], [-3.182, 3.675, 5.507], [-1.586, 6.439, 5.509], [-1.603, 0.916, 5.502], [-0.001, 3.679, 5.52], [1.588, 6.436, 5.507], [-6.362, 3.691, 7.429], [1.576, 6.427, 7.45], [-1.622, 0.923, 7.445], [-1.576, 6.433, 7.455], [-3.162, 3.664, 7.454], [3.194, 3.671, 7.462], [-0.006, 3.671, 7.474], [-0.002, 0.015, 8.03], [-4.778, 2.752, 8.066], [-3.166, 5.513, 8.074], [3.162, 5.512, 8.106], [1.596, 2.757, 8.104], [0.002, 5.508, 8.152], [-1.583, 2.736, 8.135], [-0.011, 0.094, 9.929], [-4.721, 2.783, 9.998], [-3.124, 5.468, 10.012], [3.085, 5.496, 10.049], [1.575, 2.756, 10.048], [-0.007, 5.47, 10.125], [-1.583, 2.689, 10.126], [-6.347, 3.676, 10.706], [3.249, 3.613, 10.697], [-3.151, 3.654, 10.665], [-1.565, 6.563, 10.706], [-1.668, 0.824, 10.744], [1.56, 6.5, 10.852], [0.003, 3.639, 10.815], [-0.014, 7.592, 12.122], [4.866, 4.653, 12.123], [-3.145, 3.975, 12.576], [2.787, 2.627, 12.684], [-3.544, 1.18, 13.007], [-0.526, 3.662, 12.994], [3.14, 4.628, 13.325], [-7.872, 2.646, 14.084], [-5.176, 2.927, 14.221], [-2.019, 5.68, 13.82], [1.596, 4.441, 14.398], [-1.392, 1.666, 14.602], [4.247, 4.579, 15.156], [-0.007, 6.429, 15.197], [-3.062, 3.746, 15.173], [1.121, 1.954, 15.362], [2.609, 6.71, 15.752], [-1.478, 8.166, 16.706], [-0.533, 3.936, 15.713], [-4.658, 5.354, 16.706], [-2.066, 5.565, 17.452], [1.578, 4.622, 17.121], [-5.191, 2.849, 17.403], [-1.608, 1.897, 17.223], [0.105, 6.355, 18.697], [4.174, 4.852, 17.802], [-3.019, 3.51, 18.892], [1.024, 2.034, 18.021], [-4.745, 5.583, 19.236], [-0.381, 3.828, 19.515], [-1.629, 8.27, 19.298], [2.703, 6.444, 19.517], [-2.137, 5.708, 20.046], [1.698, 4.446, 21.071], [-5.389, 2.985, 19.96], [-1.482, 1.739, 20.638], [1.228, 1.993, 21.45], [-3.249, 3.644, 21.451], [4.318, 4.589, 21.536], [0.064, 6.438, 21.306]]}}], "notes_on_the_results": {"notes": ["in cell 1 one or more of the contact's atoms have at least four N neighbours, as in their nitride, which the mixed layer's thickness can miss; the barrier is that of this reacted interface", "in cell 1 the two interfaces together hold much more N than the semiconductor's formula gives, as the search could add and remove atoms; a real contact with less N to draw on could have another barrier", "at electron barriers under 0.29 eV the Fermi level is inside r²SCAN's own conduction band, whose electrons may hold the barrier up", "the search could add or remove atoms at the chemical potentials given, as if from a reservoir, and the interface energy includes what that gained; had the two crystals been their only source, with pure elements left over, the same cells would give 0.79 J/m², or less if those elements reacted in turn"]}, "run_times": ["structure search with the learned potential PET-MAD (172 atoms): 902 s on 16 vCPUs (AMD EPYC).", "r²SCAN relaxation in our DFT code (172 atoms): 231 s on 16 vCPUs (AMD EPYC).", "r²SCAN single point in our DFT code (172 atoms): 1,828 s on 16 vCPUs (Intel Xeon)."]}